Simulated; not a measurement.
{"formula": "Rb2KEuF6", "space_group": "P2_1/c", "property": "Bader charges", "method": {"name": "r²SCAN, with Bader's analysis of the density", "program": "our DFT code", "known_error": "In our tests on over 100 crystals, our DFT code's and VASP's mean charges of an element differed by 0.01 e in the median, and by about 0.3 e at most, in perchlorates, where our DFT code's match a calculation with all the electrons."}, "notes": ["A Bader charge is not an oxidation state: in a salt it's usually smaller, and in an alloy it also counts how the atoms share the space.", "Our own script averages the atoms' charges, and gives any maximum of the density on a bond between two like atoms of a non-metal or metalloid to those atoms.", "The remaining notes are on the crystal's structure and ground state.", "r²SCAN puts Eu's filled 4f levels too high, which narrows the gap of a compound of divalent Eu or closes it, and its volume can be 5% too small. It also binds trivalent Eu too weakly, by about 0.6 eV for each Eu atom beyond its usual error, in our test against measurement.", "Beside the open 4f shell of trivalent Ce, Eu or Yb, the gap in r²SCAN usually opens at the 4f levels, and was 4 to 8 times too narrow in our tests on five oxides.", "r²SCAN can choose the wrong magnetic order, or give one to a crystal that really has none."], "caution": "The crystal's structure or ground state is in some doubt; see the notes after the results.", "values": {"mean_charges_e": {"Rb": 0.91, "K": 0.89, "Eu": 2.25, "F": -0.83}, "mean_basin_volumes_Å3": {"Rb": 27.3, "K": 19.4, "Eu": 15.2, "F": 18.7}}, "structure": {"cell": {"a": 6.553, "b": 6.703, "c": 11.236, "beta": 124.84}, "sites": [["Rb", "4e", 0.2314, 0.0459, 0.7476], ["K", "2a", 0, 0, 0], ["Eu", "2d", 0.5, 0, 0.5], ["F", "4e", 0.1817, 0.1905, 0.451], ["F", "4e", 0.2519, 0.7353, 0.441], ["F", "4e", 0.3716, 0.0471, 0.2708]], "relaxed_in": "r²SCAN", "starting_structure": "a guess, made by putting other elements into another crystal's structure, and relaxing or resizing it with learned potentials"}, "ground_state": {"method": "r²SCAN", "program": "our DFT code", "energy_above_hull_meV_per_atom": 21, "magnetic_order": "ferromagnetic", "kind_of_order_is_decided_in_this_method": false}, "notes_on_the_results": {"notes": ["The remaining notes are on the crystal's structure and ground state.", "Its Eu has a moment of about 6 μB, which marks it as trivalent, or nearly so. The real trivalent ion has no moment in its ground state, since its orbital moment, which is left out here, cancels its spin. r²SCAN also puts its one empty majority-spin 4f level at or just above the Fermi level, which closes any real gap or makes it far too narrow.", "The magnetic order is undecided, since the lowest states are too close to rank with confidence."]}, "run_times": {"this_property": ["Our DFT code, r²SCAN single point with Bader charges (20 atoms, 100 k-points, spin-polarised): 67 s on 16 vCPUs (Intel Xeon)."]}}